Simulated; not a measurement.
{"formula": "MnTiS4", "space_group": "P2/m", "property": "lattice thermal conductivity", "of": {"temperature_K": 300}, "method": {"name": "harmonic phonons by finite displacements in r²SCAN+rVV10", "program": "Our DFT code for the forces and phonopy 4.13 for the interpolation, with our own scripts for the force constants and sums", "known_error": "In our tests of r²SCAN, 11 of 136 crystals with a measured structure had an imaginary mode, and in 7 crystals whose lowest mode was at 20i to 73i cm⁻¹, VASP's lay within 9 cm⁻¹ of it."}, "notes": ["Wavevectors q are in the reciprocal axes of the conventional cell.", "The remaining notes are on the crystal's structure and ground state.", "r²SCAN+rVV10 can choose the wrong magnetic order, or give one to a crystal that really has none."], "caution": "Some of these results are doubtful; see the notes after them.", "structure": {"cell": {"a": 5.794, "b": 3.376, "c": 6.183, "beta": 107.85}, "sites": [["Mn", "1a", 0, 0, 0], ["Ti", "1e", 0.5, 0.5, 0], ["S", "2m", 0.2486, 0, 0.7627], ["S", "2n", 0.2314, 0.5, 0.2312]], "relaxed_in": "r²SCAN+rVV10", "starting_structure": "a calculated one from the Alexandria database"}, "values": {"conductivity_W_per_m_K": null}, "ground_state": {"method": "r²SCAN+rVV10", "program": "our DFT code", "energy_above_hull_meV_per_atom": 32, "magnetic_order": "antiferromagnetic"}, "notes_on_the_results": {"notes": ["No conductivity was calculated, since the Boltzmann equation needs every phonon to be real.", "With so small a gap the electrons are smeared by 0.15 eV, as a metal's are, which can put some of them across it.", "There are imaginary modes at 6 of the 8 wavevectors that were calculated. The lowest calculated mode is 76i cm⁻¹ at q = (1/2, 1/2, 0). It has 87% of its kinetic energy on Ti and 12% on S, and moves the atoms mostly along a. Ti moves furthest. So the crystal would distort at 0 K, unless zero-point motion prevents it. Heat can make such a structure stable, which harmonic phonons can't show.", "The remaining notes are on the crystal's structure and ground state.", "Calculated moments can open a gap as narrow as this crystal's in one that is really a metal, as r²SCAN's do in TaSe₂, though a real gap may also be wider."]}, "run_times": {"this_property": ["Our DFT code, r²SCAN+rVV10 single point, 59 runs (spin-polarised): from 27 s (12 atoms, 384 k-points) to 2.3 min (24 atoms, 192 k-points) on 16 vCPUs (AMD EPYC), summing to 88 min.", "phonopy, phonon spectrum and thermal properties from given force constants (6 atoms): 2 s on 4 vCPUs (AMD EPYC).", "phonopy, phonon density of states from given force constants (6 atoms): 2 s on 4 vCPUs (AMD EPYC).", "Together these used 23 vCPU-hours."]}}